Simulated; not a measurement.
{"formula": "Y2Ag3MgSe6", "space_group": "C2/m", "property": "Bader charges", "method": {"name": "r²SCAN, with Bader's analysis of the density", "program": "our DFT code", "known_error": "In our tests on over 100 crystals, our DFT code's and VASP's mean charges of an element differed by 0.01 e in the median, and by about 0.3 e at most, in perchlorates, where our DFT code's match a calculation with all the electrons."}, "notes": ["Sites are numbered by element in the order of the structure's list, and are given only where an element's atoms differ by 0.05 e or more.", "A Bader charge is not an oxidation state: in a salt it's usually smaller, and in an alloy it also counts how the atoms share the space.", "Our own script averages the atoms' charges, and gives any maximum of the density on a bond between two like atoms of a non-metal or metalloid to those atoms.", "Electrons between the atoms, as in an electride, count as an atom's unless the density has a maximum there."], "structure": {"cell": {"a": 18.77, "b": 4.057, "c": 7.649, "beta": 102.73}, "sites": [["Ag", "2a", 0, 0, 0], ["Ag", "4i", 0.3441, 0, 0.6683], ["Y", "4i", 0.3379, 0, 0.1658], ["Mg", "2c", 0, 0, 0.5], ["Se", "4i", 0.1471, 0, 0.5699], ["Se", "4i", 0.1809, 0, 0.1045], ["Se", "4i", 0.4942, 0, 0.2374]], "relaxed_in": "r²SCAN", "starting_structure": "a calculated one from the Alexandria database"}, "values": {"mean_charges_e": {"Ag": 0.44, "Y": 1.96, "Mg": 1.67, "Se": -1.15}, "charges_of_unlike_sites_e": {"Se1": -1.19, "Se2": -1.15, "Se3": -1.1}, "mean_basin_volumes_Å3": {"Ag": 20.3, "Y": 15.1, "Mg": 6.5, "Se": 31.1}}, "ground_state": {"method": "r²SCAN", "program": "our DFT code", "energy_above_hull_meV_per_atom": 85, "magnetic_order": "none"}, "notes_on_the_results": {"notes": ["The remaining notes are on the crystal's structure and ground state.", "The ground state's Fermi level lies about 0.4 eV below a gap of about 1.8 eV, with 1 hole between them for every 12 atoms."]}, "run_times": {"this_property": ["Our DFT code, r²SCAN single point with Bader charges (12 atoms, 336 k-points): 14 s on 16 vCPUs (AMD EPYC)."]}}